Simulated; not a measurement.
{"material": "amorphous Hf₈₀Zr₁₃Y₇ oxide", "family": "amorphous high-κ oxides", "design": {"base": "Hf", "second": "Zr", "second_percent": 13, "third": "Y", "third_percent": 7, "fourth": null, "fourth_percent": 0, "nitrogen": 0}, "nominal_atomic_percent": {"Hf": 26.98, "O": 66.27, "Y": 2.36, "Zr": 4.38}, "method": "The learned potential PET-MAD-S 1.6 cooled 6 melts of about 99 atoms (starting temperature 4300 to 4500 K) at 94 to 290 K/ps, with its pressure corrected to DFT's, to 45% of their starting temperature, and then to 300 K in a few ps. r²SCAN+rVV10 then relaxed each glass's atoms and volume at 0 K. Springs kept the hot anions from pairing. So fast a quench leaves more disorder than a real glass has, and the composition may really crystallise or unmix. VASP then calculated the cells in r²SCAN+rVV10 at one k-point, without spin. A cell counts as relaxed if no force is over 0.15 eV/Å. A learned potential proposes how the ions follow a strain or a field, and directions in which it slides are pinned. That can leave one cell's modulus a fifth too high. The moduli are Voigt's averages, an upper bound. Neighbours are counted within 1.32 times the cation's usual distance to its three nearest anions, and their means are over the cations. The mean bond length averages each kind of bond's median. The formation energy is from the elements' crystals and molecules, whose runs had their own cutoff and k-meshes, with no correction. The electrons' responses are plain r²SCAN's. The spectrum is of independent electrons on a finer mesh, with the empty bands raised by HSE06's shift. Tauc's line is fitted where α is 30,000 to 200,000 per cm, and no gap is given where it ends well below the cells' lowest transitions. The index is at 633 nm, from ε∞ in a finite field, with that spectrum's dispersion.", "check_against_measurements": {"summary": "Against measurements on dense films and bulk glasses of oxides and oxynitrides, this method's mean error, and its root-mean-square error in a change, were: density 1% low and 5% (45 cases); Young's modulus 18% low and 21% (29 cases); index 1% high and 3% (34 cases); dielectric constant κ 3% low and 37% (76 cases); Tauc gap 13% low and 23% (31 cases, and 1 with no value). Over amorphous materials of all sorts, they were 1% high and 2% for 50 bond lengths, and 1% high and 13% for 53 coordination numbers. No formation energy or thermal conductivity was compared.", "properties": {"density": {"bar": "met", "least_change_taken_as_resolved": "12%"}, "Young's modulus": {"bar": "missed, with an error in a change of 21% (23% among films), against a bar of 11% and 64% for predicting no change", "least_change_taken_as_resolved": "26%"}, "refractive index": {"bar": "missed, with an error in a change of 4.1% among films, against a bar of 3.5% and 19% for predicting no change", "least_change_taken_as_resolved": "7%"}, "dielectric constant κ": {"bar": "missed, with an error in a change of 37% (45% among films), against a bar of 15% and 90% for predicting no change", "least_change_taken_as_resolved": "57%"}, "Tauc gap": {"bar": "missed, with an error in a change of 23%, against a bar of 9% and 39% for predicting no change", "least_change_taken_as_resolved": "26%"}, "mean bond length": {"bar": "missed, with an error in a change of 2.7% among films, against a bar of 2% and 22% for predicting no change", "least_change_taken_as_resolved": "4%"}, "mean coordination number": {"bar": "missed, with an error in a change of 13% (15% among films), against a bar of 10% and 69% for predicting no change", "least_change_taken_as_resolved": "17%"}}}, "density_g_per_cm3": {"mean": 8.628, "standard_error": 0.043, "cells": 6}, "youngs_modulus_gpa": {"mean": 146.429, "standard_error": 5.502, "cells": 6}, "refractive_index": {"mean": 2.092, "standard_error": 0.008, "cells": 4}, "static_dielectric_constant": {"mean": 18.901, "standard_error": 0.55, "cells": 4}, "tauc_gap_ev": {"mean": 5.403, "standard_error": 0.031, "cells": 4}, "mean_coordination": {"mean": 6.378, "standard_error": 0.074, "cells": 6}, "mean_bond_length_angstrom": {"mean": 2.121, "standard_error": 0.005, "cells": 6}, "formation_energy_ev_per_atom": {"mean": -3.731, "standard_error": 0.003, "cells": 6}, "reuss_lower_bound_on_youngs_modulus_gpa": 135.865, "neighbours": {"Hf": {"O": {"number": 6.354, "median_distance_angstrom": 2.103}}, "O": {"Hf": {"number": 2.59, "median_distance_angstrom": 2.103}, "Y": {"number": 0.243, "median_distance_angstrom": 2.303}, "Zr": {"number": 0.413, "median_distance_angstrom": 2.132}}, "Y": {"O": {"number": 6.857, "median_distance_angstrom": 2.303}}, "Zr": {"O": {"number": 6.269, "median_distance_angstrom": 2.132}}}, "spectrum": {"note": "Near and below the gap it includes the defect states that so fast a quench leaves.", "photon_energy_ev": [4.4, 4.9, 5.4, 5.9, 6.4, 6.9, 7.4, 7.9, 8.4], "epsilon_2": [0.0, 0.0, 0.048, 0.37, 1.313, 2.789, 4.22, 5.229, 5.528]}, "notes_on_the_results": {"remarks": ["1 of the 6 melts showed Bragg peaks at first, and ended amorphous only when cooled again, faster.", "HSE06's highest filled and lowest empty levels at Γ, which may be a defect's, lie 5.24, 5.14, 5.09, 5.38 eV apart in the cells. It puts the six levels on each side of the gap 1.12 eV further apart, on average, than r²SCAN does.", "Tauc's line is fitted to the cells' mean r²SCAN spectrum of independent electrons, raised by that much, where α is 30,000 to 200,000 cm⁻¹. α first reaches 10,000 cm⁻¹ at 5.60 eV and 100,000 cm⁻¹ at 6.20 eV.", "The cells' own indices are 2.103, 2.070, 2.097, 2.099, and those cells' mean density is 8.609 g/cm³."]}, "run_times": ["melt and quench on the learned potential PET-MAD-S 1.6 (with VASP's single points, to correct its pressure), 6 runs (98 to 101 atoms): 5,396 to 7,397 s each on 4 vCPUs (AMD EPYC).", "r²SCAN+rVV10 relaxation in VASP, 6 runs (98 to 101 atoms): 224 to 477 s each on 16 vCPUs (AMD EPYC, Intel Xeon).", "r²SCAN response to a field in VASP, 4 runs (98 to 101 atoms): 1,582 to 1,911 s each on 16 vCPUs (AMD EPYC).", "r²SCAN+rVV10 force constants in VASP, 4 runs (98 to 101 atoms): 345 to 768 s each on 16 vCPUs (AMD EPYC, Intel Xeon).", "r²SCAN+rVV10 elastic constants in VASP, 6 runs (98 to 101 atoms): 541 to 1,653 s each on 16 vCPUs (AMD EPYC, Intel Xeon).", "HSE06 levels in VASP, 4 runs (98 to 101 atoms): 178 to 426 s each on 16 vCPUs (AMD EPYC).", "r²SCAN optical spectrum in VASP, 4 runs (98 to 101 atoms): 562 to 994 s each on 16 vCPUs (AMD EPYC)."]}